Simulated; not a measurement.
{"formula": "LaPt4Sn", "space_group": "F-43m", "property": "Bader charges", "method": {"name": "r²SCAN, with Bader's analysis of the density", "program": "our DFT code", "known_error": "In our tests on over 100 crystals, our DFT code's and VASP's mean charges of an element differed by 0.01 e in the median, and by about 0.3 e at most, in perchlorates, where our DFT code's match a calculation with all the electrons."}, "notes": ["A Bader charge is not an oxidation state: in a salt it's usually smaller, and in an alloy it also counts how the atoms share the space.", "Our own script averages the atoms' charges, and gives any maximum of the density on a bond between two like atoms of a non-metal or metalloid to those atoms.", "Electrons between the atoms, as in an electride, count as an atom's unless the density has a maximum there.", "The values leave out spin–orbit coupling."], "structure": {"cell": {"a": 7.709}, "sites": [["La", "4a", 0, 0, 0], ["Pt", "16e", 0.6245, 0.6245, 0.6245], ["Sn", "4c", 0.25, 0.25, 0.25]], "relaxed_in": "r²SCAN", "starting_structure": "a calculated one from the Alexandria database"}, "values": {"mean_charges_e": {"La": 1.63, "Pt": -0.56, "Sn": 0.6}, "mean_basin_volumes_Å3": {"La": 18.7, "Pt": 19.0, "Sn": 19.8}}, "ground_state": {"method": "r²SCAN", "program": "our DFT code", "energy_above_hull_meV_per_atom": 99, "magnetic_order": "none"}, "run_times": {"this_property": ["Our DFT code, r²SCAN single point with Bader charges (6 atoms, 9×9×9 k-mesh): 15 s on 4 vCPUs (AMD EPYC)."]}}